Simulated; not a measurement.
{"what": "Modifying a surface, as before an etch: added HF, on bare 4H-SiC(11-20)", "coverage": "1 HF molecule in the cell, which is 0.9 per nm², or 1/2 for each (1×1) cell of the unreconstructed face", "series": "The coverage changes, through 1, 4, 8, 12 and 16 in the cell.", "method": "Plane-wave PAW DFT in our DFT code, with a smooth cutoff centred on 570 eV, a Γ-centred 3×3 mesh, a dipole correction, and Gaussian smearing of 0.02 eV, extrapolated to zero. Slabs and gases were relaxed in r²SCAN+rVV10. RPBE, rev-vdW-DF2 and HSE06 are single points on the r²SCAN+rVV10 structures and lattice, and of those only rev-vdW-DF2 has dispersion. The cell keeps the untreated lattice, so a modified layer can be strained. Energies have no zero-point, thermal or spin–orbit terms, and none is a barrier. Each slab's energy had a search for lower electronic states, spin-polarised ones included (a lighter one in HSE06). Each gas is the lowest of a few shapes, in each functional's own lowest spin, which needn't be the measured ground state.", "starting_surface": "C₅₆Si₅₆, over 107.2 Å². The slab was cut from the bulk crystal, with 7 atomic layers and a bare, relaxed back. The lowest 3 are held. The best arrangements from annealing with the learned potential PET-MAD-S were at most 0.01 eV lower in DFT.", "search": "Basin hopping with short anneals, on the learned potentials PET-MAD-XS and PET-MAD-S (1.6), which have no spin, tried 4,791 structures, with the added atoms on the surface, in its bonds and beneath it. The lowest structures with other added elements were also tried here, first on a learned potential. The surface's own atoms could move, but none was added or lost. A structure didn't count if a molecule had come off (but for a hydride that hydrogen bonds hold), if two like added atoms had bonded, if one lay among the held atoms, or if it stood over 6 Å above the starting top. DFT calculated 15 of them and relaxed 6, with PET-MAD-S choosing the optimiser's steps. The lowest in this cell needn't be the real surface's form, nor one that it can reach.", "known_errors": "This kind's check against measurements passed for structures, and missed for energies and levels. In r²SCAN+rVV10, 25 bond lengths of adatoms on metals, Si and Ge were off by a mean 1.3% (0.03 Å), and the commonest site was right in all 30 layers, though for I on Ni(100) the lowest structure was a rebuilt one, and not the measured overlayer. It overbound H, O, Cl and I on metals by a mean 12% of the bond to the free atom (0.41 eV in 14 cases, against a mark of 8%), and by 28% in the four with a halogen. On those 14, rev-vdW-DF2 erred by 12% and RPBE by 5%. They take the lowest calculated coverage, which can be below the measured one. In r²SCAN+rVV10, eight changes of a work function, ionisation energy or electron affinity were off by a mean 38% (0.51 eV, against a mark of 25%), and 11 of 12 measured signs were right. The largest error was 87% (2.6 eV), for O on diamond, where the search found a rebuilt layer that the real surface needn't have. No binding energy was checked on a semiconductor. Against nine measured enthalpies of reactions among main-group gases, the bare electronic energies were off by a mean 2% (0.16 eV) in r²SCAN+rVV10, 8% in RPBE, 5% in rev-vdW-DF2 and 2% in HSE06. Against four of tungsten's fluorides, which also lack spin–orbit coupling, r²SCAN+rVV10 overbound by a mean 7% (0.9 eV). Removal energies haven't been checked against measurements, and aren't etch rates. They can jump by several eV between coverages, with how well the hole heals. Of about 1,600 whose remaining atoms another calculation also reached, a fifth were over 10% lower with the rest in its lowest known form. RPBE's removal energies can be far below the others'. In one test each on Si, TiN and HfO₂, relaxing the slabs in RPBE at its own volume raised them by 1, 5 and 19% (up to 0.65 eV), which closed under a fifth of that difference. A second search, twice as hard and from another seed, ended over 0.05 eV a cell above or below the first in 3 of 78 plain overlayers, and in 33 of 76 rebuilt layers. Those 33 differed by a median 3% of the mean reaction energy (0.04 eV), and four by over 10%. On the same structures and one k-point, VASP differed from our DFT code by a mean 0.7% in both 173 reaction energies (0.01 eV) and 100 removal energies (0.03 eV).", "lowest_structure_in_r²SCAN+rVV10": "The added atoms lie on the surface, and break none of its back bonds. Still whole: 0 of the 1 HF.", "reaction_energies_eV (negative is downhill)": [{"reaction": "HF(g) → HF(surface, split or whole)", "mean_from_the_starting_surface": {"r²SCAN+rVV10": -3.94, "RPBE": -3.29, "rev-vdW-DF2": -3.68, "HSE06": -3.71}, "methods_on_its_sign": "they agree"}], "taking_off_an_atom": {"about": "The energy to take one atom of the surface into the gas, alone or with ligands from within 5 Å. PET-MAD-S ranked up to 12 unlike atoms that have enough within that reach, mostly with only their own and the nearest others, and DFT relaxed what the easiest of those left behind. That had no further search, so each value is an upper bound on its reaction's energy in this cell. A lone atom was taken from a modified site. Bonds and moves are net changes, since a like atom can drop into the hole. Only these products were tried.", "from_this_surface": [{"leaves_as": "SiF(g)", "its_unpaired_electrons_in_r²SCAN+rVV10": 1, "energy_eV": {"r²SCAN+rVV10": 7.19, "RPBE": 5.56, "rev-vdW-DF2": 6.26, "HSE06": 6.9}, "methods_on_the_sign": "they agree", "bonds_cut": {"C–Si": 3, "Si–F": 1}, "net_bonds_gained_by_the_rest": {"C–C": 2, "C–Si": -2}, "its_ligands": "It had none of its 1 ligand, and took 1 from other atoms.", "atoms_tried": 8, "largest_move_of_the_rest_Å": 2.29}], "from_the_starting_surface": [{"leaves_as": "Si(g)", "its_unpaired_electrons_in_r²SCAN+rVV10": 2, "energy_eV": {"r²SCAN+rVV10": 7.31, "RPBE": 6.17, "rev-vdW-DF2": 6.78, "HSE06": 7.17}, "methods_on_the_sign": "they agree", "bonds_cut": {"C–Si": 3}, "net_bonds_gained_by_the_rest": {"C–C": 2, "C–Si": -2}, "atoms_tried": 3, "largest_move_of_the_rest_Å": 2.42, "with_the_rest_in_its_lowest_known_form": {"about": "Another calculation reached a lower structure of the remaining atoms, by taking SiS off the surface with added S (1 in the cell). Getting there from this one may take several hops, which weren't calculated.", "energy_eV": {"r²SCAN+rVV10": 7.08, "RPBE": 5.91, "rev-vdW-DF2": 6.54, "HSE06": 6.98}}}]}, "the_modified_layer": {"about": "All in r²SCAN+rVV10, as means over each group. For the surface's own atoms, two numbers are the values before and after the modification. Bonds are judged by distance. A back bond joins two of the starting surface's atoms, other than H and terminal groups, and counts as broken once it's 25% longer or another atom has gone into it. ICOHP (more negative for a stronger covalent bond, and not a bond energy) and the bond order ICOBI come from our DFT code's own, still provisional projection, and compare only between bonds of the same elements. Bader's charges are left out where their basins are in doubt. Löwdin's depend on the projection, and show only trends.", "added_atoms": [{"atoms": "1 F, bonded to 1 Si", "height_over_those_Å": 1.34, "Bader_charge_e": -0.89, "Löwdin_charge_e": -0.47, "F–Si": {"length_Å": 1.594, "ICOHP_eV": -8.75, "ICOBI": 0.67}}, {"atoms": "1 H, bonded to 1 C", "height_over_those_Å": 0.88, "Bader_charge_e": 0.05, "Löwdin_charge_e": 0.23, "H–C": {"length_Å": 1.098, "ICOHP_eV": -7.95, "ICOBI": 0.9}}], "lowest_and_highest_added_atom_over_the_starting_top_Å": [0.86, 1.35], "mean_distance_to_the_nearest_like_added_atom_Å": {"H": 10.07, "F": 10.07}, "the_surface's_atoms": [{"atoms": "1 C, bonded to 1 H of the added atoms", "rise_Å": -0.02, "Bader_charge_e": [-2.78, -2.2], "change_of_Löwdin_charge_e": 0.1, "back_bonds_an_atom": {"before": 3.0, "kept": 3.0}, "kept_back_bonds": {"to": "Si", "length_Å": [1.799, 1.87], "ICOHP_eV": [-8.53, -7.29], "ICOBI": [1.011, 0.836]}}, {"atoms": "1 Si, bonded to 1 F of the added atoms", "rise_Å": 0.25, "Bader_charge_e": [2.76, 3.07], "change_of_Löwdin_charge_e": 0.24, "back_bonds_an_atom": {"before": 3.0, "kept": 3.0}, "kept_back_bonds": {"to": "C", "length_Å": [1.796, 1.859], "ICOHP_eV": [-8.46, -7.41], "ICOBI": [1.013, 0.814]}}], "broken_back_bonds_in_the_cell": 0}, "levels_eV": {"about": "The edges are the highest filled and lowest empty levels on the mesh, from the vacuum over the top face. The whole slab's are often states of its untreated back, so the upper half's take only levels with a third or more of their weight above about the starting slab's middle, and can jump by 1 eV or more as a level crosses that share. They are a thin slab's, which may be surface states, and aren't the bulk's ionisation energy or electron affinity.", "edges": {"r²SCAN+rVV10": {"before": {"whole_slab": [-5.64, -4.63], "upper_half": [-5.64, -4.63]}, "after": {"whole_slab": [-5.67, -4.64], "upper_half": [-5.67, -4.64]}}, "HSE06": {"before": {"whole_slab": [-5.95, -4.39], "upper_half": [-5.95, -4.39]}, "after": {"whole_slab": [-5.99, -4.41], "upper_half": [-5.99, -4.41]}}}, "rise_of_the_vacuum_level_over_the_held_atoms'_potential": {"r²SCAN+rVV10": 0.04, "RPBE": 0.05, "rev-vdW-DF2": 0.04, "HSE06": 0.06}}, "other_structures": {"others_that_r²SCAN+rVV10_relaxed_to_within_0.01_to_0.2_eV_a_cell": 1}, "structure": {"about": "Relaxed in r²SCAN+rVV10, in Cartesian Å, and without its 64 deepest atoms.", "cell": [[10.652, 0.0, 0.0], [0.0, 10.068, 0.0], [0.0, 0.0, 29.0]], "added": ["F 4.61 5.47 12.64", "H 5.83 2.78 12.15"], "others": ["Si 5.38 5.07 11.31", "C 0.01 8.21 11.29", "C 0.00 3.18 11.28", "C 5.32 3.19 11.27", "C 5.36 8.21 11.27", "C 7.07 5.71 11.20", "C 8.90 0.69 11.20", "C 3.59 0.68 11.19", "C 1.73 5.72 11.18", "Si 10.48 9.95 11.06", "Si 0.17 4.92 11.05", "Si 5.16 9.93 11.04", "Si 6.94 7.44 11.03", "Si 3.70 2.40 11.02", "Si 1.59 7.45 11.01", "Si 9.08 2.42 11.00", "Si 4.45 7.53 9.79", "Si 9.77 7.55 9.79", "Si 0.89 2.52 9.79", "Si 7.98 5.06 9.77", "C 4.45 5.65 9.76", "Si 2.69 5.06 9.76", "Si 7.98 0.00 9.75", "Si 2.65 10.07 9.75", "C 0.90 0.63 9.75", "C 6.23 0.64 9.74", "C 9.75 5.67 9.74", "C 2.69 8.19 9.73", "C 7.97 3.17 9.73", "C 8.02 8.20 9.73", "C 2.66 3.17 9.73", "Si 6.22 2.52 9.73", "Si 5.34 5.04 8.20", "C 10.65 8.17 8.19", "C 0.01 3.13 8.19", "C 5.32 8.16 8.19", "C 5.32 3.14 8.19", "C 3.54 0.61 8.18", "C 8.87 0.61 8.18", "C 7.12 5.65 8.18", "C 1.79 5.65 8.18", "Si 0.02 5.02 8.18", "Si 7.11 7.54 8.18", "Si 10.64 10.05 8.17", "Si 1.78 7.54 8.17", "Si 5.31 10.05 8.17", "Si 8.89 2.51 8.17", "Si 3.55 2.50 8.17"]}, "run_times": ["r²SCAN+rVV10 relaxation of the starting surface in our DFT code, with other functionals' single points (112 atoms): 855 s on 16 vCPUs (Intel Xeon).", "r²SCAN+rVV10 relaxations of a gas in our DFT code, with other functionals' single points, 3 runs (1 to 2 atoms): 470 to 1,851 s each on 8 vCPUs (AMD EPYC).", "relaxations with the treatment undone, on the learned potential PET-MAD-S (1.6): 26 s on 16 vCPUs (Intel Xeon).", "r²SCAN+rVV10 relaxations of the surfaces that products leave behind, in our DFT code, with other functionals' single points, 3 runs (111 to 112 atoms): 1,732 to 4,092 s each on 16 vCPUs (AMD EPYC, Intel Xeon).", "HSE06 single points in our DFT code, from r²SCAN+rVV10's states, 3 runs (112 to 114 atoms): 48 to 61 s each on one H100.", "basin hopping on the learned potentials PET-MAD-XS and PET-MAD-S (1.6), 2 runs (114 atoms): 1,624 to 1,684 s each on 16 vCPUs (AMD EPYC).", "r²SCAN+rVV10 relaxations of a coverage's candidates in our DFT code, with other functionals' single points (114 atoms): 2,451 s on 16 vCPUs (Intel Xeon).", "relaxations with a learned potential, and not DFT, 2 runs (114 atoms): 1 s each on one shared H100."]}